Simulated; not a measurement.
{"formula": "KH3Se2O8", "space_group": "P2_1/c", "property": "relaxed structure and formation energy", "method": {"name": "r²SCAN", "program": "dft", "known_error": "On oxides and halides in our tests, it missed measured formation enthalpies by 0.07 eV per atom and volumes by 1% on average. Its competing phases and elements may have used any of our builds. Put on one zero, their energies agreed within 0.13 meV per atom in nine of ten, but about one magnetic run in fifty ended in another state."}, "notes": ["The hull is built from a list of measured and predicted phases of these elements, in the same method. Most of those were relaxed by a learned potential and then loosely by DFT, which in a few left the potential's cell as it was.", "The formation energy leaves out zero-point energy, which matters with so much hydrogen.", "A label such as H1 counts that element's sites, in the structure's order.", "The formation energy is relative to bcc K, H₂ molecules, trigonal Se and O₂ molecules.", "Our list of phases has no other structure of this formula, so none was compared.", "The gap in r²SCAN is typically 20 to 30% too narrow, by our tests."], "structure": {"cell": {"a": 7.87, "b": 11.998, "c": 8.688, "beta": 111.07}, "sites": [["K", "4e", 0.1343, 0.2473, 0.0471], ["H", "4e", 0.2288, 0.5744, 0.4996], ["H", "4e", 0.2602, 0.6254, 0.8465], ["H", "4e", 0.3504, 0.571, 0.2029], ["Se", "4e", 0.0564, 0.4996, 0.2549], ["Se", "4e", 0.4315, 0.7163, 0.0763], ["O", "4e", 0.0485, 0.62, 0.7645], ["O", "4e", 0.0697, 0.1095, 0.278], ["O", "4e", 0.192, 0.0041, 0.649], ["O", "4e", 0.1933, 0.4964, 0.4625], ["O", "4e", 0.2497, 0.7098, 0.5442], ["O", "4e", 0.3782, 0.2206, 0.8802], ["O", "4e", 0.3975, 0.6345, 0.9066], ["O", "4e", 0.46, 0.626, 0.2347]], "relaxed_in": "r²SCAN", "before_relaxation": {"source": "a measured one from the Crystallography Open Database", "space_group": "P2_1/c", "cell": {"a": 7.846, "b": 12.032, "c": 8.735, "beta": 111.41}, "sites": [["K", "4e", 0.1333, 0.2485, 0.0491], ["H", "4e", 0.22, 0.561, 0.49], ["H", "4e", 0.31, 0.633, 0.86], ["H", "4e", 0.34, 0.558, 0.195], ["Se", "4e", 0.0641, 0.5011, 0.2613], ["Se", "4e", 0.4347, 0.7114, 0.0742], ["O", "4e", 0.044, 0.616, 0.7574], ["O", "4e", 0.0571, 0.1116, 0.2755], ["O", "4e", 0.1974, 0.0077, 0.6558], ["O", "4e", 0.2028, 0.5005, 0.4657], ["O", "4e", 0.2533, 0.7152, 0.5447], ["O", "4e", 0.3763, 0.2244, 0.8844], ["O", "4e", 0.4006, 0.6316, 0.9058], ["O", "4e", 0.466, 0.6213, 0.2283]]}}, "values": {"formation_energy_eV_per_atom": -0.976, "energy_above_hull_meV_per_atom": 2, "cohesive_energy_eV_per_atom": 3.52, "band_gap_eV": 4.5, "gap_is_direct": false, "least_direct_gap_eV": 4.51, "density_g_per_cm3": 2.85, "volume_Å3_per_atom": 13.67, "magnetic_order": "none", "dimensions_of_bonding": 3, "is_polar": false, "nearest_neighbours_Å": {"H–O": 1.0, "Se–O": 1.6, "K–O": 2.78}, "neighbours": {"K": "10 O at 2.78 to 3.40 Å [2 more O at 3.83 to 3.95 Å]", "H1 and H2": "1 O at 1.00 to 1.02 Å, facing 1 O at 1.56 to 1.66 Å (O–H···O 170 to 175°)", "H3": "1 O at 1.04 Å, facing 1 O at 1.47 Å (O–H···O 177°)", "Se1 and Se2": "4 O at 1.60 to 1.74 Å [SeO₄ tetrahedron, angles 101 to 118°]", "O1": "1 H at 1.56 Å (bonded to another atom), 1 Se at 1.63 Å and 2 K at 2.99 and 3.00 Å", "O2 and O6": "1 Se at 1.60 to 1.61 Å and 2 K at 2.78 to 2.87 Å", "O3": "1 H at 1.47 Å (bonded to another atom), 1 Se at 1.64 Å and 1 K at 3.10 Å", "O4 and O8": "1 H at 1.00 to 1.04 Å, 1 Se at 1.70 to 1.74 Å and 1 K at 3.09 to 3.40 Å", "O5": "1 Se at 1.62 Å and 1 K at 2.87 Å", "O7": "1 H at 1.02 Å and 1 Se at 1.71 Å"}, "shortest_distances_of_other_pairs_Å": {"K–Se": 3.69}, "lowest_mixture_of_other_formulas": [{"formula": "KHSeO4", "space_group": "Pbca", "share_of_atoms": 0.5, "formation_energy_eV_per_atom": -1.193, "structure_is_from": "the Materials Project"}, {"formula": "(H3O)HSeO4", "space_group": "Pbca", "share_of_atoms": 0.357, "formation_energy_eV_per_atom": -0.854, "structure_is_from": "the Materials Project"}, {"formula": "SeO2", "space_group": "P4_2/mbc", "share_of_atoms": 0.107, "formation_energy_eV_per_atom": -0.705, "structure_is_from": "the Materials Project"}, {"formula": "O2", "space_group": "C2/m", "share_of_atoms": 0.036, "formation_energy_eV_per_atom": -0.028, "structure_is_from": "the Materials Project"}], "energy_above_that_mixture_meV_per_atom": 2}, "measured": ["Measured at an unlisted temperature: a = 7.846 Å, b = 12.032 Å, c = 8.735 Å and β = 111.41° (Troyanov et al., Kristallografiya 44, 607, 1999; COD 1522051). The relaxed volume is 0.3% smaller. In the measured cell, the relaxed fractional coordinates put every atom but H within 0.11 Å of its measured place, and every H within 0.38 Å. A measured place of H is often rough, above all where it was found with X-rays, which hardly see H and put it too near the atom that it is bonded to."], "notes_on_the_results": {"notes": ["DFT reaches this structure both by itself and after a learned potential has taken the relaxation's first steps. No distortion of lower symmetry was looked for, except any that an order of spins or orbitals brings, so the crystal may be unstable against one.", "The relaxed crystal is itself among the listed phases, one from the Materials Project, and the Materials Project or the COD lists a sample in its space group.", "No moments survive from a start with parallel spins.", "The band gap is indirect, from a point near k = (0.42, 0, 0.25) to Γ. The least direct gap lies at Γ. Here k is in the reciprocal axes of the conventional cell."]}, "run_times": {"relaxation_and_ground_state": ["The learned potential PET-MAD, first guess at the structure, which DFT may not use (56 atoms): 27 s on 4 vCPUs (AMD EPYC).", "r²SCAN single point, 3 runs (56 atoms): from 22 s (12 k-points, spin-polarised) to 24 s (48 k-points) on 16 vCPUs (AMD EPYC), summing to 69 s.", "r²SCAN relaxation, 2 runs (56 atoms, 12 k-points): 23 s (7 steps) and 29 s (10 steps) on 16 vCPUs (AMD EPYC).", "r²SCAN single point with band energies, 2 runs (56 atoms, 12 k-points): 20 s (bands at 15 k-points) and 40 s (bands at 63 k-points) on 16 vCPUs (AMD EPYC).", "Together these used 50 vCPU-minutes."]}}